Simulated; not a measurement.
{"material": "amorphous Y₀.₇Ta₀.₃O₁.₃₁N₀.₃₃ on monolayer MoS₂", "family": "amorphous insulators on monolayer channels", "design": {"channel": "MoS2", "host": "Y", "guest": "Ta", "share": 0.3, "nitrogen": 0.2}, "what": "one cell of amorphous Y₀.₇Ta₀.₃O₁.₃₁N₀.₃₃", "formula": "Ta11Y25N12O47", "method": "Quenched from the melt with the learned potential PET-MAD, which also gave the vibrations, and relaxed with its cell in r²SCAN (our DFT code). The gap with vibrations is from one snapshot, so its difference from the gap at rest is noisy. A gap is at Γ. It passes over one filled level for every 20 anions, and up to as many empty ones that are spread over fewer than ten atoms. The optical permittivity is from r²SCAN in VASP.", "check_against_measurements": {"summary": "This method failed its check, against 20 barriers for holes by photoemission on MoS₂ and WS₂ of one or more layers. A change of insulator was 1.31 eV off (root mean square), where 0.5 was allowed and predicting no change gives 1.28. The values were 1.0 eV off, and the worst, one each of TiO₂ and ZnO, 2.5 eV. Three changes of channel on silica were 0.95 eV off, against 0.57. Six conduction edges by internal photoemission were from 0.4 eV too low to 1.4 eV too high. These figures are from before hydrogen was tethered to the anions in the melt. The channel's gap, which the barrier for electrons subtracts, is unchecked, as are the density, the permittivity and the bonds.", "properties": {}}, "caveats": ["By our own rule, a cell is partly crystallised if its cations' strongest Bragg peak is over half a perfect crystal's. Glassy ones have 0.15 to 0.4 of it, and some lie between.", "The hybrid's gaps of these glasses can miss those of real films by about 2 eV either way. Silica's is 9.9 eV against a measured 8.9 (Afanas'ev and Stesmans, 2000)."], "quench_ps": 13.8, "partly_crystallised": false, "density_g_cm3": 6.151, "optical_permittivity_zz": 4.386, "gap_ev": {"r2scan": 3.296, "hse06": 4.096, "dielectric_dependent_pbe0": 4.67, "dielectric_dependent_pbe0_with_vibrations": 4.623}, "cations": {"Ta": {"anions_around": 5.273, "median_bond_angstrom": 1.946}, "Y": {"anions_around": 6.28, "median_bond_angstrom": 2.305}}, "largest_force_left_ev_angstrom": 0.19, "structure_from_learned_potential": {"lattice_angstrom": [[11.24, 0.0, 0.0], [0.0, 11.24, 0.0], [0.0, 0.0, 11.24]], "sites_fractional": [["Y", 0.3182, 0.1467, 0.8762], ["Ta", 0.9279, 0.969, 0.3259], ["O", 0.2543, 0.9861, 0.76], ["Ta", 0.6058, 0.5168, 0.3759], ["O", 0.1155, 0.5421, 0.8655], ["N", 0.0442, 0.4045, 0.6398], ["O", 0.523, 0.3708, 0.6372], ["Y", 0.2832, 0.9024, 0.1278], ["O", 0.985, 0.4334, 0.0562], ["Y", 0.3689, 0.7532, 0.3873], ["N", 0.5624, 0.0926, 0.5112], ["O", 0.9179, 0.954, 0.1554], ["Ta", 0.1592, 0.8815, 0.8547], ["O", 0.2321, 0.6448, 0.4801], ["O", 0.1539, 0.2125, 0.7612], ["O", 0.301, 0.1581, 0.55], ["O", 0.4773, 0.128, 0.7648], ["N", 0.9669, 0.2084, 0.9261], ["O", 0.2927, 0.3999, 0.5977], ["O", 0.4502, 0.8412, 0.2139], ["Ta", 0.7619, 0.5924, 0.8164], ["O", 0.085, 0.806, 0.9977], ["Y", 0.0377, 0.6112, 0.0212], ["O", 0.3839, 0.3311, 0.312], ["Y", 0.8296, 0.3153, 0.0155], ["O", 0.6185, 0.3536, 0.4028], ["Y", 0.2678, 0.4684, 0.3994], ["O", 0.1422, 0.5318, 0.2712], ["O", 0.7237, 0.6123, 0.4518], ["Y", 0.7535, 0.2465, 0.2984], ["Ta", 0.7292, 0.0696, 0.5481], ["Y", 0.4021, 0.9984, 0.6299], ["Y", 0.1098, 0.3527, 0.9107], ["Y", 0.0773, 0.6967, 0.3613], ["N", 0.6831, 0.1757, 0.9259], ["O", 0.8739, 0.3919, 0.3777], ["O", 0.6587, 0.3111, 0.1312], ["Y", 0.1874, 0.0488, 0.4251], ["O", 0.549, 0.82, 0.4478], ["O", 0.7806, 0.1853, 0.6623], ["O", 0.5132, 0.0015, 0.0], ["Y", 0.0409, 0.1151, 0.0874], ["Y", 0.6486, 0.7665, 0.6007], ["Y", 0.1542, 0.5832, 0.6707], ["N", 0.7606, 0.9282, 0.6347], ["O", 0.7827, 0.4518, 0.7222], ["N", 0.8126, 0.0706, 0.396], ["Ta", 0.4002, 0.4329, 0.7469], ["O", 0.0001, 0.645, 0.537], ["N", 0.3228, 0.0708, 0.2487], ["O", 0.1931, 0.0176, 0.9841], ["O", 0.6115, 0.6485, 0.7667], ["O", 0.8763, 0.6704, 0.9221], ["Y", 0.5638, 0.473, 0.0452], ["Y", 0.5036, 0.9889, 0.3381], ["Y", 0.8863, 0.4856, 0.5496], ["N", 0.5047, 0.6618, 0.9828], ["O", 0.754, 0.7824, 0.1445], ["O", 0.5239, 0.4165, 0.8617], ["O", 0.0362, 0.9009, 0.4499], ["O", 0.0516, 0.1375, 0.5645], ["Ta", 0.1448, 0.278, 0.5914], ["Y", 0.4541, 0.2641, 0.4934], ["Y", 0.6247, 0.0044, 0.8275], ["Y", 0.5809, 0.8212, 0.0694], ["O", 0.7299, 0.4813, 0.9485], ["O", 0.3115, 0.8058, 0.9125], ["N", 0.6501, 0.5665, 0.2236], ["O", 0.9894, 0.9424, 0.8184], ["O", 0.8995, 0.2335, 0.1772], ["N", 0.3569, 0.5969, 0.7479], ["O", 0.6222, 0.09, 0.2161], ["O", 0.3347, 0.9268, 0.4646], ["O", 0.1209, 0.7731, 0.7279], ["Y", 0.6532, 0.3022, 0.7666], ["Ta", 0.4415, 0.7153, 0.8378], ["Ta", 0.7877, 0.681, 0.2671], ["Y", 0.8826, 0.8584, 0.9854], ["N", 0.1717, 0.2676, 0.1144], ["O", 0.707, 0.8669, 0.9232], ["O", 0.8237, 0.6826, 0.6813], ["O", 0.932, 0.6269, 0.2175], ["N", 0.4293, 0.2407, 0.0499], ["O", 0.2084, 0.8037, 0.2689], ["Y", 0.9539, 0.8194, 0.625], ["Ta", 0.3214, 0.2303, 0.1856], ["O", 0.5037, 0.8525, 0.7361], ["Ta", 0.5789, 0.1577, 0.0626], ["O", 0.3026, 0.3483, 0.8496], ["Y", 0.0295, 0.3708, 0.2504], ["Y", 0.9681, 0.1296, 0.7524], ["O", 0.8521, 0.8037, 0.3663], ["O", 0.4502, 0.5649, 0.402], ["O", 0.1484, 0.3105, 0.4151], ["O", 0.0534, 0.0752, 0.2903]]}, "structure_after_r2scan": {"lattice_angstrom": [[11.38, -0.194, 0.04], [-0.194, 11.365, 0.2], [0.04, 0.2, 10.721]], "sites_fractional": [["Y", 0.316, 0.1519, 0.8651], ["Ta", 0.9199, 0.9469, 0.3088], ["O", 0.2709, 0.9883, 0.7508], ["Ta", 0.6016, 0.5108, 0.4101], ["O", 0.1253, 0.5446, 0.8631], ["N", 0.0631, 0.3888, 0.6385], ["O", 0.5365, 0.3937, 0.5939], ["Y", 0.3179, 0.9119, 0.1121], ["O", 0.9744, 0.4319, 0.0405], ["Y", 0.3826, 0.746, 0.3884], ["N", 0.5781, 0.1005, 0.4999], ["O", 0.9092, 0.9492, 0.1281], ["Ta", 0.1698, 0.8804, 0.8464], ["O", 0.2313, 0.6353, 0.4691], ["O", 0.1587, 0.1978, 0.7506], ["O", 0.2982, 0.1431, 0.5214], ["O", 0.4769, 0.1563, 0.7411], ["N", 0.956, 0.2078, 0.9057], ["O", 0.3102, 0.3802, 0.568], ["O", 0.4679, 0.8273, 0.2114], ["Ta", 0.7612, 0.5944, 0.8542], ["O", 0.0831, 0.7985, 0.9862], ["Y", 0.0576, 0.6049, 0.0309], ["O", 0.3771, 0.3433, 0.2851], ["Y", 0.8227, 0.3173, 0.9918], ["O", 0.6121, 0.3541, 0.3691], ["Y", 0.2622, 0.4718, 0.373], ["O", 0.1196, 0.5459, 0.239], ["O", 0.7202, 0.5863, 0.5116], ["Y", 0.7495, 0.2414, 0.291], ["Ta", 0.7388, 0.0852, 0.5473], ["Y", 0.4177, 0.0057, 0.6244], ["Y", 0.1023, 0.3521, 0.8807], ["Y", 0.0828, 0.702, 0.3591], ["N", 0.6725, 0.1702, 0.9172], ["O", 0.8771, 0.3801, 0.3754], ["O", 0.6511, 0.3129, 0.1143], ["Y", 0.2031, 0.0099, 0.3963], ["O", 0.5858, 0.7808, 0.452], ["O", 0.7937, 0.2317, 0.6174], ["O", 0.4769, 0.0214, 0.9967], ["Y", 0.0325, 0.1087, 0.0699], ["Y", 0.6682, 0.7838, 0.6397], ["Y", 0.1552, 0.5851, 0.6656], ["N", 0.7527, 0.9776, 0.6865], ["O", 0.7969, 0.4517, 0.7774], ["N", 0.8117, 0.051, 0.3886], ["Ta", 0.4069, 0.4362, 0.7172], ["O", 0.9943, 0.63, 0.5481], ["N", 0.3187, 0.0764, 0.2306], ["O", 0.1937, 0.0127, 0.9764], ["O", 0.6123, 0.6523, 0.7908], ["O", 0.8797, 0.6567, 0.9698], ["Y", 0.5203, 0.4446, 0.0353], ["Y", 0.5627, 0.9592, 0.3355], ["Y", 0.8916, 0.4498, 0.5612], ["N", 0.4641, 0.6348, 0.0009], ["O", 0.7082, 0.8516, 0.2526], ["O", 0.5323, 0.4105, 0.8358], ["O", 0.0364, 0.8828, 0.4364], ["O", 0.0504, 0.1327, 0.5451], ["Ta", 0.1527, 0.2618, 0.573], ["Y", 0.4509, 0.26, 0.466], ["Y", 0.6191, 0.9839, 0.8573], ["Y", 0.6058, 0.735, 0.1088], ["O", 0.6902, 0.5323, 0.0011], ["O", 0.3137, 0.802, 0.9083], ["N", 0.6603, 0.6028, 0.2693], ["O", 0.005, 0.9405, 0.7988], ["O", 0.8914, 0.2294, 0.1615], ["N", 0.3669, 0.5968, 0.7269], ["O", 0.6225, 0.0987, 0.2087], ["O", 0.38, 0.9195, 0.4548], ["O", 0.1391, 0.7755, 0.7115], ["Y", 0.6349, 0.2803, 0.7397], ["Ta", 0.4393, 0.7036, 0.8433], ["Ta", 0.7494, 0.7272, 0.3615], ["Y", 0.8911, 0.8461, 0.9537], ["N", 0.1633, 0.2668, 0.09], ["O", 0.6963, 0.8443, 0.9644], ["O", 0.8295, 0.7292, 0.7498], ["O", 0.9048, 0.7494, 0.2858], ["N", 0.4217, 0.255, 0.0339], ["O", 0.226, 0.8231, 0.2782], ["Y", 0.9639, 0.8142, 0.625], ["Ta", 0.3088, 0.2341, 0.1692], ["O", 0.5069, 0.8555, 0.7457], ["Ta", 0.5658, 0.1637, 0.0564], ["O", 0.3028, 0.3571, 0.8266], ["Y", 0.021, 0.3614, 0.2346], ["Y", 0.9581, 0.1231, 0.7332], ["O", 0.813, 0.8161, 0.4969], ["O", 0.4451, 0.5555, 0.4], ["O", 0.1485, 0.3154, 0.3911], ["O", 0.0458, 0.0552, 0.2783]]}, "run_times": ["r²SCAN and HSE06 on the channel in our DFT code, 2 runs (3 to 12 atoms): 8 to 30 s each on 16 vCPUs (AMD EPYC, Intel Xeon).", "melt, quench and vibrations of the glass with PET-MAD, 6 runs (95 atoms): 1,697 to 2,143 s each on 4 vCPUs (AMD EPYC).", "r²SCAN relaxation of the glass in our DFT code, 6 runs (95 atoms): 144 to 539 s each on 16 vCPUs (AMD EPYC, Intel Xeon).", "levels of the glass in our DFT code, once with HSE06 and twice with dielectric-dependent PBE0, 6 runs (95 atoms): 181 to 455 s each on 16 vCPUs (AMD EPYC, Intel Xeon).", "melt and quench of the film with PET-MAD, 16 runs (117 atoms): 1,217 to 2,464 s each on 4 vCPUs (AMD EPYC).", "relaxation of the sheet on the film with PET-MAD and D3, 16 runs (153 atoms): 369 to 781 s each on 4 vCPUs (AMD EPYC).", "r²SCAN+rVV10 relaxation of the stack in our DFT code, 15 runs (153 atoms): 61 to 150 s each on 16 vCPUs (AMD EPYC, Intel Xeon).", "r²SCAN+rVV10 relaxation of the stack in our DFT code, with no result as it stopped with an error, 2 runs: 111 to 113 s each on 16 vCPUs (AMD EPYC)."]}